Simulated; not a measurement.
{"formula": "MnO", "space_group": "P6_3mc", "property": "phonon spectrum", "method": {"name": "harmonic phonons by finite displacements in r²SCAN+U", "program": "The DFT code for the forces and phonopy 4.13 for the interpolation, with our own scripts for the force constants and sums", "known_error": "In our tests of r²SCAN on magnetic insulators, mostly with a U, the highest optical frequency at Γ, without any longitudinal shift, was typically 1% from the measured one and at worst 35% (17 crystals), and the entropy, which lacks the spins' part, up to 22% too low (4)."}, "notes": ["The force constants are from frozen waves at 6 distinct wavevectors, on a superlattice that is at least 6 Å across.", "Its magnetic state has less symmetry than its space group, as has any distortion that comes with it, which can split modes, and where it makes two kinds of one named point, the softer is listed.", "The LO–TO splitting is from Born charges and ε∞ found by perturbation theory with PBEsol+U, on the crystal as relaxed in PBEsol+U, with a U of 3.9 eV on Mn, so the longitudinal modes and the highest frequency are less sure than the rest.", "The optical frequencies at Γ are without the shift of the longitudinal modes.", "The sums over the modes are given whether or not the crystal survives to each temperature, and leave out anharmonicity, thermal expansion and the spins' part.", "An instability between the calculated wavevectors could be missed, as could a weak one to a uniform strain.", "The Debye temperature is that of a Debye spectrum with the same mean frequency, and can lie far from the usual one, which rests on the sound waves.", "The remaining notes are on the crystal's structure and ground state.", "In our tests on oxides of divalent Mn or Ni, the gap in r²SCAN with a U was mostly too narrow, by up to 1.8 eV.", "r²SCAN+U can choose the wrong magnetic order, or give one to a crystal that really has none."], "caution": "Some of these results are doubtful; see the notes after them.", "structure": {"cell": {"a": 3.363, "c": 5.431}, "sites": [["Mn", "2b", "1/3", "2/3", 0], ["O", "2b", "1/3", "2/3", 0.3781]], "relaxed_in": "r²SCAN+U (U = 1.7 eV on Mn)", "starting_structure": "a measured one from the Crystallography Open Database"}, "values": {"has_imaginary_modes": false, "highest_frequency_cm-1": 541, "optical_frequencies_at_gamma_cm-1": [76, 93, 254, 377, 390, 396, 410, 410, 493], "highest_longitudinal_frequency_at_gamma_cm-1": 541, "frequencies_at_zone_boundary_cm-1": {"A": [57, 57, 66, 66, 177, 177, 399, 399, 403, 403, 521, 521], "M": [78, 113, 122, 143, 212, 256, 409, 410, 436, 438, 479, 497], "L": [94, 94, 114, 114, 263, 263, 415, 415, 421, 421, 502, 502]}, "dispersion_cm-1": {"(ζ, 0, 0)": {"ζ = 0": [0, 0, 0, 76, 93, 254, 377, 394, 410, 410, 492, 537], "ζ = 1/8*": [28, 36, 83, 96, 116, 248, 379, 395, 414, 422, 486, 534], "ζ = 1/4*": [55, 68, 110, 159, 159, 241, 386, 400, 421, 449, 472, 524], "ζ = 3/8*": [73, 93, 122, 165, 214, 250, 399, 407, 427, 451, 478, 510], "ζ = 1/2": [79, 104, 126, 159, 236, 256, 409, 409, 429, 441, 494, 497]}, "(ζ, ζ, 0)": {"ζ = 0": [0, 0, 0, 76, 93, 254, 377, 391, 410, 410, 492, 540], "ζ = 1/6*": [69, 92, 137, 154, 174, 240, 393, 403, 426, 448, 464, 513], "ζ = 1/4*": [97, 130, 141, 174, 208, 239, 409, 421, 442, 443, 467, 490], "ζ = 1/3*": [114, 121, 144, 185, 225, 232, 418, 425, 452, 457, 463, 472], "ζ = 1/2": [79, 104, 126, 159, 236, 256, 409, 409, 429, 441, 494, 497]}, "(0, 0, ζ)": {"ζ = 0": [0, 0, 0, 76, 94, 254, 390, 396, 409, 410, 493, 535], "ζ = 1/8*": [17, 18, 48, 74, 92, 249, 390, 397, 409, 409, 496, 534], "ζ = 1/4*": [33, 36, 71, 83, 99, 233, 392, 398, 407, 407, 503, 532], "ζ = 3/8*": [46, 52, 66, 77, 140, 209, 395, 400, 403, 405, 513, 528], "ζ = 1/2": [57, 57, 66, 66, 177, 177, 399, 399, 403, 403, 521, 521]}}, "density_of_states": {"bin_width_cm-1": 40, "percent_of_modes": [1, 7, 15, 10, 4, 7, 7, 0, 0, 3, 25, 8, 12, 1]}, "mean_frequency_cm-1": 294, "mean_frequency_by_element_cm-1": {"Mn": 188, "O": 401}, "debye_temperature_of_the_mean_frequency_K": 565, "widest_gap_cm-1": 113, "branch_groups": [{"branches": 6, "range_cm-1": [0, 264], "kinetic_energy_percent": {"Mn": 86, "O": 14}}, {"branches": 6, "range_cm-1": [377, 541], "kinetic_energy_percent": {"O": 86, "Mn": 14}}], "zero_point_energy_meV_per_atom": 54.8, "vibrational_free_energy_meV_per_atom": {"50 K": 54, "100 K": 52, "200 K": 40, "298 K": 19, "600 K": -82, "1000 K": -273}, "vibrational_entropy_J_per_K_mol_atoms": {"50 K": 2.4, "100 K": 7.2, "200 K": 16.3, "298 K": 23.8, "600 K": 39.5, "1000 K": 51.8}, "isochoric_heat_capacity_J_per_K_mol_atoms": {"50 K": 4.6, "100 K": 9.6, "200 K": 16.9, "298 K": 20.5, "600 K": 23.7, "1000 K": 24.5}, "isochoric_specific_heat_at_298_K_J_per_g_K": 0.578, "mean_on_site_force_constant_N_per_m": {"Mn": 157, "O": 165}, "rms_displacement_along_one_axis_at_298_K_Å": null, "rms_displacement_along_one_axis_at_0_K_Å": null, "rms_displacement_by_axis_at_298_K_Å": null}, "measured": ["Measured on MnO (Fm-3m): Debye temperature 531 K (350 K, from elastic constants, derived from measured elastic moduli at T).", "Measured on MnO (Fm-3m): Debye temperature 534 K (300 K, from elastic constants).", "Measured on MnO (Fm-3m): Debye temperature 525.7 K (298 K, from elastic constants).", "Measured on MnO (Fm-3m): heat capacity 44.18 J/(mol K), or 22.09 J/(K·mol of atoms) (300 K).", "Measured on MnO (Fm-3m): heat capacity 45.4 J/(mol K) (298 K).", "Measured on MnO (Fm-3m): heat capacity 44.18 J/(mol K) (300 K).", "Measured on MnO (rhombohedrally distorted rock salt, type-II antiferromagnetic, Fm-3m): highest zone-centre phonon 293.6 cm⁻¹ (single crystal, 4.3 K, inelastic neutron scattering).", "Measured on MnO (Fm-3m): standard entropy 14.3 cal/(mol K), or 29.9 J/(K·mol of atoms) (298 K, nonstoichiometric compound).", "Measured on MnO (Fm-3m): standard entropy 60.2 J/(mol K) (298 K).", "Measured on MnO (Fm-3m): standard entropy 60.25 J/(mol K), or 30.12 J/(K·mol of atoms) (298 K).", "Measured on MnO (rocksalt, Fm-3m): zone-centre LO phonon 550 cm⁻¹ (298 K, IR reflectance).", "Measured on MnO (rocksalt, Fm-3m): zone-centre LO phonon 552 cm⁻¹ (298 K, IR reflectance)."], "ground_state": {"method": "r²SCAN+U", "program": "dft", "energy_above_hull_meV_per_atom": 0, "magnetic_order": "antiferromagnetic"}, "notes_on_the_results": {"notes": ["No mode is imaginary at the wavevectors that were calculated. Between them the interpolation dips to 9i cm⁻¹ in a few modes, which is probably its own error.", "The zone's boundary is listed only where a wave doubles the cell. The softest mode there has 80% of its kinetic energy on Mn and 20% on O, and moves the atoms mostly perpendicular to c.", "The displacements are unsettled and may be far off, and the sums at 50 to 200 K are less sure than the rest, since they rest on the longest waves, which the interpolation makes too soft.", "The forces are those of its calculated antiferromagnetic order at 0 K.", "The dispersion's lines are in the reciprocal axes of the conventional cell, and run from Γ up to the wave that doubles the primitive cell. A point with * is interpolated, which is least sure for the lowest branches, and can make a real mode imaginary. At ζ = 0 the longitudinal modes have their shift for that direction. On a superlattice under 10 Å across, a low mode with * can be off by half or more, as one was in our test of HfVGe. The moments make some equivalent directions unlike. Each line is only one of those, and its indices don't say which. Here the interpolation may well make the lowest modes too soft.", "The remaining notes are on the crystal's structure and ground state.", "The lowest calculated mixture of competing phases rests on the fitted energy of Mn, with which that metal's compounds are usually off by 0.1 eV for each of its atoms, and seldom by over 0.3. Alloys and other metal-rich compounds of Mn are left out in r²SCAN+U, and one of them might lower the mixture.", "In its magnetic order, a distortion strains the crystal by up to 1.5% and shifts atoms by up to 0.06 Å, which is averaged out in the structure that is given."]}, "run_times": {"this_property": ["r²SCAN+U single point (8 atoms, 240 k-points, spin-polarised): 19 s on 4 vCPUs (AMD EPYC).", "r²SCAN+U single point, 32 runs (spin-polarised): from 7 s (8 atoms, 240 k-points) to 47 s (16 atoms, 120 k-points) on 16 vCPUs, summing to 9.0 min.", "PBEsol+U single point, 3 runs (8 atoms, spin-polarised): from 8 s (90 k-points) to 17 s (384 k-points) on 4 vCPUs (AMD EPYC), summing to 40 s.", "PBEsol+U relaxation (8 atoms, 168 k-points, spin-polarised, 5 steps): 16 s on 4 vCPUs (AMD EPYC).", "PBEsol+U single point with band energies (8 atoms, 350 k-points, bands at 219 k-points, spin-polarised): 15 s on 16 vCPUs (AMD EPYC).", "PBEsol+U single point with band energies (8 atoms, 350 k-points, bands at 21 k-points, spin-polarised): 18 s on 4 vCPUs (AMD EPYC).", "PBEsol+U DFPT permittivity and Born charges with their ground state (8 atoms, 224 k-points, further k-points of its own for the field's response, spin-polarised): 38 s on 16 vCPUs (AMD EPYC).", "phonopy, phonon spectrum and thermal properties from given force constants (4 atoms): 2 s on 4 vCPUs (AMD EPYC).", "phonopy, phonon density of states from given force constants (4 atoms): 2 s on 4 vCPUs (AMD EPYC).", "phonopy, phonon dispersion from given force constants (4 atoms): 1 s on 4 vCPUs (AMD EPYC).", "Together these used 2.7 vCPU-hours."]}}